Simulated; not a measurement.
{"formula": "Sr4Fe2WMoO12", "space_group": "P-1", "property": "orbital make-up of the electronic states", "method": {"name": "r²SCAN+U (U = 2.5 eV on Fe, 3 eV on W and 2.7 eV on Mo), with Löwdin's projections of the states", "program": "our DFT code", "known_error": "In our tests on eleven compounds of Cr to Ni, VASP's U, which acts on other orbitals than our DFT code's, gave the d states 1 to 9 points more of the valence edge, in one made the lowest empty state another band's, and moved the d states' centre up by up to 0.4 eV and the anion's p down by up to 0.6 in the five where those were compared, while another choice of orbitals often changes a share by 10 to 60% of itself."}, "notes": ["Our DFT code projects the states on free atoms' orbitals, made orthogonal by Löwdin's method, and our own script averages over energy, so counts and shares are approximate.", "A shell's centre is the mean energy of the middle 80% of its filled states, over all its element's atoms, and its marks are the means around their 10% and 90% points. Its count includes its share of the bonds, so a formally empty shell has one too.", "What a shell has below the lowest energy that is counted, as in the 2s bands of N, O and F, is left out, so its count can be short.", "Energies are from the valence-band top, and states are counted down to −12 eV. A shell may have gaps between its marks, so its centre is a mean and needn't be a level. Weight in a distant band can pull a mark far out, and the centre too.", "The U lowers the filled states of the shell that it acts on and raises the empty ones, so these figures depend on its size.", "The shares of the highest filled and the lowest empty state are means over any states that are degenerate with them. Those within 0.3 eV can differ, since a flatter band nearby can outweigh that state.", "The rest of the states lies in shells that aren't named, such as most elements' outer s, or in no orbital, as between the atoms. Most metals' empty p shells aren't projected on, so their neighbours' counts and shares take in part of that weight.", "The empty d shell of Sr is projected on for the shares, and not for the counts.", "The d shell of Sr is wide enough to take in part of the neighbours' states, so its weight in the filled states can be too high.", "These states are calculated without spin–orbit coupling, which would split W 5d.", "The remaining notes are on the crystal's structure and ground state.", "The gap in r²SCAN+U may be too narrow, but a U on Mo or W can also open a gap in a crystal that is really a metal.", "r²SCAN+U can choose the wrong magnetic order, or give one to a crystal that really has none."], "caution": "The crystal's structure or ground state is in some doubt; see the notes after the results.", "values": {"filled_shells": {"Fe 3d": {"electrons_per_atom": 5.7, "centre_eV": -6.92, "lower_mark_eV": -8.4, "upper_mark_eV": -2.9}, "W 5d": {"electrons_per_atom": 3.0, "centre_eV": -6.41, "lower_mark_eV": -7.7, "upper_mark_eV": -5.0}, "Mo 4d": {"electrons_per_atom": 3.7, "centre_eV": -4.47, "lower_mark_eV": -6.7, "upper_mark_eV": -0.3}, "O 2p": {"electrons_per_atom": 5.1, "centre_eV": -4.21, "lower_mark_eV": -6.8, "upper_mark_eV": -2.5}}, "shares_within_0.3_eV_of_the_valence_band_top_percent": {"Mo 4d": 47, "O 2p": 40, "Fe 3d": 6, "Sr 4d": 3, "W 5d": 1, "the rest": 3}, "shares_within_0.3_eV_of_the_conduction_band_bottom_percent": {"Fe 3d": 47, "Mo 4d": 31, "O 2p": 11, "W 5d": 8, "Sr 4d": 2, "the rest": 2}, "shares_of_the_highest_filled_state_percent": {"Mo 4d": 49, "O 2p": 43, "Sr 4d": 3, "W 5d": 1, "Fe 3d": 1, "the rest": 4}, "shares_of_the_lowest_empty_state_percent": {"Fe 3d": 50, "Mo 4d": 31, "O 2p": 8, "W 5d": 7, "Sr 4d": 3, "the rest": 2}}, "structure": {"cell": {"a": 5.577, "b": 5.627, "c": 9.659, "alpha": 89.69, "beta": 73.44, "gamma": 60.22}, "sites": [["Sr", "2i", 0.2462, 0.3732, 0.1329], ["Sr", "2i", 0.2526, 0.8708, 0.6183], ["Fe", "2i", 0.494, 0.7553, 0.2572], ["W", "1a", 0, 0, 0], ["Mo", "1g", 0, 0.5, 0.5], ["O", "2i", 0.2436, 0.326, 0.628], ["O", "2i", 0.2444, 0.8263, 0.119], ["O", "2i", 0.2129, 0.655, 0.8678], ["O", "2i", 0.22, 0.1288, 0.361], ["O", "2i", 0.2678, 0.1097, 0.8936], ["O", "2i", 0.2885, 0.5931, 0.3829]], "relaxed_in": "r²SCAN+U (U = 2.5 eV on Fe, 3 eV on W and 2.7 eV on Mo)", "starting_structure": "a calculated one from the Materials Project"}, "ground_state": {"method": "r²SCAN+U", "program": "our DFT code", "energy_above_hull_meV_per_atom": 1, "magnetic_order": "antiferromagnetic"}, "notes_on_the_results": {"notes": ["The remaining notes are on the crystal's structure and ground state.", "The electrons with a U may settle in several states, and this is the lowest that a search found in this cell."]}, "run_times": {"this_property": ["Our DFT code, r²SCAN+U single point with density of states, 2 runs (40 atoms, 108 k-points, 432-point k-mesh for the density of states, spin-polarised): 10 to 11 min each on 16 vCPUs (AMD EPYC).", "Of these, the runs added for the analysis of the shells (methods run: r²SCAN+U) used 2.7 vCPU-hours.", "Of these, the runs added for the analysis of the band edges (methods run: r²SCAN+U) used 2.8 vCPU-hours.", "A calculation may also rest on runs that weren't added for it."]}}